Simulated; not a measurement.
{"film": "amorphous Ga–Zn oxide (Ga:Zn = 1:5)", "defect": "one added H", "method": "Plane-wave PAW DFT in VASP 6.6.1, with the potentials In_d, Ga_d_GW, Zn, O and H, at 450 eV, in a periodic amorphous cell of about 72 metal atoms, made self-consistent at the one k-point (¼, ¼, ¼). Each run begins with a rough one in PBEsol, which in a charged cell gives a BRMIX warning, as it starts from neutral atoms. Every run is a single point at a structure that r²SCAN relaxed in our DFT code, in a cell that a learned potential had quenched. A defect's structure is a minimum from a search about one site. It needn't be the lowest there, nor its charge the stable one. The cell has one defect for about 100 O, and a uniform background cancels any charge. Its O are matched to the perfect film's by the least movement, which also names any vacant site, and a distance from the defect is from the nearest of that site and its H. r²SCAN and LAK are meta-GGAs, and HSE06 is a screened hybrid. A quadrupole coupling, as NMR sees it, is C_Q = eQV_zz/h, where V_zz is the largest principal value in size of the electric field gradient at the nucleus, with the atoms at rest and no spin. η is that tensor's asymmetry, from 0 to 1, and near 1 the sign of C_Q means little. Q is 2.85783 for ²H, −25.58 for ¹⁷O, 772 for ¹¹⁵In, 107 for ⁷¹Ga and 122 for ⁶⁷Zn, in mb (Pyykkö, Mol. Phys. 116, 1328, 2018), the last good to 8%. The cores are frozen, so their polarisation is left out. The atoms described are any H, any hydroxyl's O, the nearest metal to any H on metal and, where electrons are trapped, the nearby metal or pair of metals whose spheres gain most s electrons in r²SCAN. Beside an H, those must also match the metals that hold the electrons in our DFT code. If that leaves no O or no metal, the most changed one is added, which is that within 4 Å whose 1s level the defect moves most, up or down. In, Ga and Zn count as bonded to O within 2.65, 2.35 and 2.5 Å, and to H within 2.45, 2.2 and 2.25, and H to O within 1.3.", "film's_making": "The film is modelled by 7 cubic, periodic and stoichiometric cells of 150 atoms, with no surface and no hydrogen of their own. A learned potential cooled each from a melt, at 30 K/ps from 1,900 to 700 K, at no pressure. Most compositions were cooled more slowly, but those like this one then tend to crystallise. 1 more of this film's cells was dropped for beginning to crystallise. r²SCAN relaxed the cells to zero pressure, though a cube keeps a shear stress of about 1 GPa, and aged them: it put a vacancy (neutral, and +2) or a proton at each O, or a hydride beside each metal atom, relaxed, undid that and relaxed again, and kept any form that was over 0.04 eV lower with no O–O or metal–metal bond. A wider search can still find lower ones. A sputtered or ALD film isn't made so, and its structure may differ.", "known_errors": "Against PySCF's r²SCAN with all electrons in 11 small molecules, the gradients at In, Ga and Zn were on average 10 to 12% too small with the usual potentials, and 2 to 4% with semicore ones, which free the next s and p shells. With either they were about 4% too small at O, and 3% too large at H. In four cells of amorphous InGaZnO₄, semicore potentials raised In's by 10%, Ga's by 9% and Zn's by 4%. No value here is corrected for that. In five defects' cells with the usual potentials, a cutoff of 600 eV or four k-points moved an element's in r²SCAN by under 1% on average. No larger cell was tried, and no second code has repeated a film.", "lab_check": "Against seven measured couplings of Zn, Ga and O in crystalline oxides and hydroxides, r²SCAN's median miss was 20%, which misses our bar of 15%, LAK's 20% and HSE06's 18%. r²SCAN's were 20 to 26% too small at three Ga, 43% at the one Zn, and up to 17% too large at three O. With semicore potentials, which we tried afterwards, its median miss was 18%. We found none at In or H, or in a film.", "series": "Quadrupole couplings: added H atoms in amorphous Ga–Zn oxide (Ga:Zn = 1:5)", "cell": {"name": "cell 5, site 81", "atoms_with_no_defect": "Ga12 Zn60 O78", "side_Å": 12.34, "film's_density_g/cm³": 5.27}, "charge": "−1", "hydrogen_is": "a hydroxyl", "atoms_within_4_Å_of_the_defect_or_described_below,_by_their_numbers_in_this_cell,_xyz_in_Å": "H 150: 0.00 0.00 0.00; O 100: -0.03 -0.63 -0.74; Zn 37: 1.80 -0.62 -1.52; Zn 51: 1.09 1.91 1.10; Zn 27: -1.49 -0.19 -2.02; Zn 35: -0.01 -2.76 -0.48; O 139: -2.84 0.26 -0.65; O 81: -1.75 -0.86 2.19; Zn 48: -2.74 -1.28 0.59; Zn 36: 1.79 2.21 -1.21; O 145: 0.67 0.93 2.90; Ga 3: -1.17 0.61 3.03; O 91: 2.03 -2.50 -0.91; Zn 29: -2.79 1.89 0.41; O 132: -1.97 -2.85 -0.24; O 141: 0.55 -3.25 1.41; Zn 30: -0.74 -2.45 2.59; O 144: -2.14 2.04 2.35; Zn 66: 1.75 -0.71 3.34; Zn 67: 2.52 -2.76 0.96; O 130: -1.52 -2.01 -2.93; O 127: 1.56 -0.87 -3.46; O 124: 1.03 2.39 -2.91; O 112: 3.53 0.31 -1.72; O 143: -1.07 0.49 -3.80", "about_this_form": ["In r²SCAN this form's highest filled level lies over the conduction edge or within 0.3 eV of it, so in a larger cell the band may take its electrons.", "Its H is bonded as at charge +1, and metals nearby trap the two further electrons. Except in Ga-rich films with no In, such forms nearly always lie over their site's form at +1 in HSE06, even with the Fermi level at the conduction edge."], "nuclei": [{"nucleus": "²H of atom 150", "is": "a hydroxyl's H", "neighbours_(and_how_many_O_each_metal_has)": "nearest O at 0.972 and 2.93 Å; its O has Zn at 1.98 Å (4 O), Zn at 1.98 Å (4 O), Zn at 2.15 Å (5 O)", "C_Q_MHz": {"r²SCAN": 0.282, "LAK": 0.282, "HSE06": 0.284}, "η": {"r²SCAN": 0.03, "LAK": 0.03, "HSE06": 0.04}}, {"nucleus": "¹⁷O of atom 100", "is": "a hydroxyl's O", "neighbours_(and_how_many_O_each_metal_has)": "Zn at 1.98 Å (4 O), Zn at 1.98 Å (4 O), Zn at 2.15 Å (5 O); H at 0.972 Å", "from_the_defect_Å": 0.97, "in_the_perfect_film": "Zn at 1.98 Å (4 O), Zn at 1.99 Å (4 O), Zn at 2.02 Å (4 O), Zn at 2.27 Å (4 O)", "moved_from_there_Å": 1.64, "in_the_perfect_film_in_r²SCAN": {"C_Q_MHz": 3.85, "η": 0.61}, "C_Q_MHz": {"r²SCAN": -6.25, "LAK": -6.49, "HSE06": -6.3}, "η": {"r²SCAN": 0.29, "LAK": 0.25, "HSE06": 0.3}}, {"nucleus": "⁶⁷Zn of atom 51", "is": "a metal with a share of the trapped electrons", "neighbours": "O at 1.98, 2.04 and 2.09 Å; nearest metal Zn at 2.44 Å", "from_the_defect_Å": 2.46, "in_the_perfect_film": "O at 1.95, 1.99, 2.02 and 2.08 Å; nearest metal Zn at 3.11 Å", "moved_from_there_Å": 0.26, "s_electrons_gained_in_r²SCAN": 0.12, "in_the_perfect_film_in_r²SCAN": {"C_Q_MHz": 11.6, "η": 0.63}, "C_Q_MHz": {"r²SCAN": -12.8, "LAK": -13.5, "HSE06": -15.0}, "η": {"r²SCAN": 0.4, "LAK": 0.37, "HSE06": 0.34}}, {"nucleus": "⁶⁷Zn of atom 36", "is": "a metal with a share of the trapped electrons", "neighbours": "O at 1.87 and 2.02 Å; nearest metal Zn at 2.44 Å", "from_the_defect_Å": 3.09, "in_the_perfect_film": "O at 1.88, 1.96, 2.06 and 2.27 Å; nearest metal Zn at 2.64 Å", "moved_from_there_Å": 0.74, "s_electrons_gained_in_r²SCAN": 0.11, "in_the_perfect_film_in_r²SCAN": {"C_Q_MHz": 26.5, "η": 0.5}, "C_Q_MHz": {"r²SCAN": 36.1, "LAK": 36.8, "HSE06": 37.8}, "η": {"r²SCAN": 0.71, "LAK": 0.71, "HSE06": 0.72}}], "other_atoms_within_4_Å": {"columns": "the atom (and its neighbours), its distance from the defect in Å, C_Q in MHz in the perfect film in r²SCAN, the same here in r²SCAN, LAK and HSE06, and η here in r²SCAN", "rows": ["Zn 37 (4 O) 2.43 24.6 -12.7 -13.0 -13.3 0.53", "Zn 27 (4 O) 2.51 19.4 -19.3 -19.6 -20.1 0.74", "Zn 35 (5 O, was 4 O) 2.80 26.3 -15.1 -15.5 -15.4 0.82", "O 139 (Zn4) 2.93 1.71 2.21 2.14 2.24 0.68", "O 81 (GaZn2) 2.93 3.77 3.86 -3.54 4.07 0.97", "Zn 48 (4 O) 3.08 11.5 10.5 10.8 10.8 0.16", "O 145 (GaZn3) 3.11 1.78 1.70 1.62 -1.78 0.96", "Ga 3 (4 O) 3.30 -13.4 -13.0 -13.0 -13.5 0.66", "O 91 (Zn4, was Zn3) 3.35 2.77 1.90 1.79 1.96 0.89", "Zn 29 (4 O) 3.39 -16.5 -17.3 -17.6 -18.3 0.78", "O 132 (Zn4) 3.48 -1.59 -1.91 -1.86 -1.95 0.72", "O 141 (Zn4) 3.58 -2.22 2.15 2.10 2.19 0.75", "Zn 30 (4 O) 3.64 19.8 18.8 19.2 19.1 0.93", "O 144 (GaZn3) 3.77 -2.37 -2.65 -2.57 -2.75 0.87", "Zn 66 (4 O) 3.84 31.9 31.3 31.9 31.6 0.20", "Zn 67 (5 O) 3.86 -27.6 -25.0 -25.4 -26.2 0.62", "O 130 (Zn4) 3.87 -1.75 -1.69 -1.66 -1.69 0.51", "O 127 (Zn4) 3.89 1.01 -1.71 -1.61 -1.75 0.59", "O 124 (Zn3) 3.91 3.80 4.60 4.20 4.83 0.39", "O 112 (Zn4, was Zn5) 3.94 4.53 3.48 3.27 3.56 0.94", "O 143 (Zn4) 3.98 0.93 1.52 1.50 1.55 0.85"]}, "run_times": ["r²SCAN ground state, with core levels and field gradients, in VASP, 2 runs (150 to 151 atoms): 395 to 480 s each on 16 vCPUs (AMD EPYC).", "LAK ground state, with core levels and field gradients, in VASP (151 atoms): 610 s on 16 vCPUs (AMD EPYC).", "HSE06 ground state, with core levels and field gradients, in VASP (151 atoms): 3,274 s on 16 vCPUs (AMD EPYC)."]}